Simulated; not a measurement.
{"formula": "K7TaAs4", "space_group": "Pmn2_1", "property": "relaxed structure and formation energy", "method": {"name": "r²SCAN+rVV10", "program": "dft", "known_error": "On compounds with a large volume per atom in our tests, it missed measured formation enthalpies by 0.06 eV per atom and volumes by 1.7% on average. Its competing phases and elements may have used one too. Put on one zero, their energies agreed within 0.13 meV per atom in nine of ten, but about one magnetic run in fifty ended in another state."}, "notes": ["A learned potential took the relaxation's first steps, and DFT finished it. No distortion of lower symmetry was looked for, except any that an order of spins or orbitals brings, so the crystal may be unstable against one.", "The values with spin–orbit coupling rest on a further run, with no atom moved. All the others leave it out.", "The hull is built from a list of measured and predicted phases of these elements, in the same method. Most of those were relaxed by a learned potential and then loosely by DFT, which in a few left the potential's cell as it was.", "In our tests the cohesive energies of 22 transition metals missed by 0.4 eV per atom on average, and a compound carries its elements' errors in proportion.", "A label such as K1 counts that element's sites, in the structure's order.", "The formation energy is relative to bcc K, bcc Ta and grey As.", "Our list of phases has no other structure of this formula, so none was compared.", "The gap in r²SCAN+rVV10 is typically 20 to 30% too narrow, by our tests."], "structure": {"cell": {"a": 10.118, "b": 9.11, "c": 8.223}, "sites": [["K", "2a", 0, 0.0415, 0], ["K", "2a", 0, 0.3426, 0.2046], ["K", "2a", 0, 0.9104, 0.4722], ["K", "4b", 0.2088, 0.5351, 0.4918], ["K", "4b", 0.2145, 0.167, 0.6618], ["Ta", "2a", 0, 0.6782, 0.8678], ["As", "2a", 0, 0.4136, 0.7888], ["As", "2a", 0, 0.6857, 0.1687], ["As", "4b", 0.2051, 0.8107, 0.7717]], "relaxed_in": "r²SCAN+rVV10", "before_relaxation": {"source": "a measured one from the Crystallography Open Database", "space_group": "Pmn2_1", "cell": {"a": 10.173, "b": 9.155, "c": 8.305}, "sites": [["K", "2a", 0, 0.0415, 0], ["K", "2a", 0, 0.3425, 0.2067], ["K", "2a", 0, 0.9037, 0.4723], ["K", "4b", 0.2103, 0.5353, 0.4934], ["K", "4b", 0.2146, 0.167, 0.6593], ["Ta", "2a", 0, 0.6781, 0.8672], ["As", "2a", 0, 0.4146, 0.787], ["As", "2a", 0, 0.6855, 0.1658], ["As", "4b", 0.2044, 0.8105, 0.7718]]}}, "values": {"formation_energy_eV_per_atom": -0.628, "energy_above_hull_meV_per_atom": 0, "cohesive_energy_eV_per_atom": 2.88, "band_gap_eV": 1.63, "gap_is_direct": true, "least_direct_gap_eV": 1.63, "density_g_per_cm3": 3.31, "volume_Å3_per_atom": 31.58, "magnetic_order": "none", "formation_energy_with_spin_orbit_eV_per_atom": -0.628, "band_gap_with_spin_orbit_eV": 1.62, "least_direct_gap_with_spin_orbit_eV": 1.62, "dimensions_of_bonding": 3, "is_polar": true, "nearest_neighbours_Å": {"Ta–As": 2.48, "K–As": 3.14, "K–K": 3.22}, "neighbours": {"K1": "6 K (1 at 3.22 and 5 at 3.70 to 4.06 Å), 1 Ta at 3.48 Å and 6 As at 3.50 to 3.96 Å", "K2": "4 As (1 at 3.14, 2 at 3.34 and 1 at 3.48 Å) and 1 K at 3.22 Å [KAs₄, with angles of 74, 104, 116 and 127°]", "K3": "3 As (1 at 3.23 and 2 at 3.35 Å), 7 K at 3.55 to 4.06 Å and 1 Ta at 3.88 Å", "K4": "6 As at 3.41 to 3.85 Å, 3 K (1 at 3.60, 1 at 3.62 and 1 at 3.63 Å) and 1 Ta at 3.67 Å", "K5": "4 As at 3.19 to 3.37 Å and 4 K at 3.55 to 3.71 Å", "Ta": "4 As (1 at 2.48, 1 at 2.50 and 2 at 2.53 Å) and 1 K at 3.48 Å [TaAs₄ tetrahedron]", "As1 and As3": "1 Ta at 2.50 to 2.53 Å and 8 K at 3.29 to 3.96 Å", "As2": "1 Ta at 2.48 Å and 9 K at 3.14 to 3.85 Å"}, "lowest_mixture_of_other_formulas": [{"formula": "K9Ta2As6", "space_group": "Pc", "share_of_atoms": 0.708, "formation_energy_eV_per_atom": -0.632, "structure_is_by_analogy": true}, {"formula": "K3As", "space_group": "P6_3/mmc", "share_of_atoms": 0.238, "formation_energy_eV_per_atom": -0.468, "structure_is_from": "the Materials Project"}, {"formula": "K5As4", "space_group": "C2/m", "share_of_atoms": 0.054, "formation_energy_eV_per_atom": -0.586, "structure_is_from": "the Materials Project"}], "energy_above_that_mixture_meV_per_atom": -37}, "measured": ["Measured at an unlisted temperature: a = 10.173 Å, b = 9.155 Å and c = 8.305 Å (Nuss et al., Zeitschrift für anorganische und allgemeine Chemie 622, 1854, 1996; COD 1536160). The relaxed volume is 2.0% smaller. In the measured cell, the relaxed fractional coordinates put every atom within 0.07 Å of its measured place.", "Measured: band gap 1.8 eV.", "Measured: volume 32.23 Å³/atom (diffraction)."], "notes_on_the_results": {"notes": ["No moments survive from a start with parallel spins.", "The band gap is direct, at Γ. The valence bands are as high at the zone-boundary point k = (0, 0.5, 0), to within 0.01 eV. Here k is in the reciprocal axes of the conventional cell."]}, "run_times": {"relaxation_and_ground_state": ["r²SCAN+rVV10 single point, 2 runs (24 atoms): 20 s (54 k-points) and 29 s (3×3×3 k-mesh, spin-polarised) on 16 vCPUs (AMD EPYC).", "r²SCAN+rVV10 single point (24 atoms, 8 k-points): 25 s on 4 vCPUs (AMD EPYC).", "r²SCAN+rVV10 relaxation (24 atoms, 3×3×3 k-mesh, 5 steps): 36 s on 16 vCPUs (AMD EPYC).", "r²SCAN+rVV10 single point with band energies, 2 runs (24 atoms, 3×3×3 k-mesh): 22 s (bands at 8 k-points) and 39 s (bands at 47 k-points) on 16 vCPUs (AMD EPYC).", "r²SCAN+rVV10+SOC single point with band energies (24 atoms, 8 k-points, bands at 12 k-points): 48 s on 16 vCPUs (AMD EPYC).", "Together these used 53 vCPU-minutes."]}}